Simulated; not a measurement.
{"formula": "Mn4Ni15In", "space_group": "P4/mmm", "property": "Bader charges", "method": {"name": "r²SCAN, with Bader's analysis of the density", "program": "our DFT code", "known_error": "In our tests on over 100 crystals, our DFT code's and VASP's mean charges of an element differed by 0.01 e in the median, and by about 0.3 e at most, in perchlorates, where our DFT code's match a calculation with all the electrons."}, "notes": ["A Bader charge is not an oxidation state: in a salt it's usually smaller, and in an alloy it also counts how the atoms share the space.", "Our own script averages the atoms' charges, and gives any maximum of the density on a bond between two like atoms of a non-metal or metalloid to those atoms.", "Electrons between the atoms, as in an electride, count as an atom's unless the density has a maximum there.", "The remaining notes are on the crystal's structure and ground state.", "r²SCAN can give a metal moments that are too large, or that the real one lacks, and can choose the wrong order."], "caution": "The crystal's structure or ground state is in some doubt; see the notes after the results.", "structure": {"cell": {"a": 3.585, "c": 17.846}, "sites": [["Mn", "2g", 0, 0, 0.2054], ["Mn", "2g", 0, 0, 0.4019], ["Ni", "1c", 0.5, 0.5, 0], ["Ni", "2e", 0, 0.5, 0.5], ["Ni", "2h", 0.5, 0.5, 0.2049], ["Ni", "2h", 0.5, 0.5, 0.4017], ["Ni", "4i", 0, 0.5, 0.1079], ["Ni", "4i", 0, 0.5, 0.3036], ["In", "1a", 0, 0, 0]], "relaxed_in": "r²SCAN", "starting_structure": "a calculated one from the Alexandria database"}, "values": {"mean_charges_e": {"Mn": 0.68, "Ni": -0.22, "In": 0.53}, "mean_basin_volumes_Å3": {"Mn": 10.1, "Ni": 11.7, "In": 13.8}}, "ground_state": {"method": "r²SCAN", "program": "our DFT code", "energy_above_hull_meV_per_atom": 20, "magnetic_order": "ferromagnetic", "kind_of_order_is_decided_in_this_method": false}, "notes_on_the_results": {"notes": ["The remaining notes are on the crystal's structure and ground state.", "The magnetic order is undecided, since the lowest states are too close to rank with confidence."]}, "run_times": {"this_property": ["Our DFT code, r²SCAN single point with Bader charges (20 atoms, 968 k-points, spin-polarised): 4.4 min on 16 vCPUs (Intel Xeon)."]}}